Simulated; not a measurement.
{"material": "amorphous La₂Si₂O₇", "defect": "F in place of O", "method": "These results are calculated by density functional theory, in the hybrid HSE06 unless a key names another functional. The film is modelled by 6 periodic cells, with no surface, which were chosen from 8 for a low energy, a wide gap and few dangling bonds. First the learned potential PET-MAD-S 1.6 quenched them from the melt at about 70 K/ps, with springs to keep hot anions from pairing. r²SCAN then aged each by keeping whichever of over 100 local disturbances lowered it, and r²SCAN+rVV10 relaxed it to zero stress. Plain r²SCAN then relaxed its atoms once more. Each site is a random O atom of a cell. The film only relaxes about the defect, and isn't melted or annealed with it, so an impurity that was there during growth may be bonded otherwise. Our plane-wave PAW DFT code relaxed each charge at fixed volume and spin, first in r²SCAN (500 eV) from distorted starts and from the neighbouring charges' structures, and then in HSE06 (450 eV) from the best of those, at Γ. Spin–orbit coupling and zero-point motion are left out. Charged cells have Kumagai and Oba's correction, and vertical levels that of Gake et al., both in our own code, with the film's dielectric constants from perturbation theory in r²SCAN, at Γ in one to three of its cells.", "known_error": "In our tests, mostly on vacancies, H and main-group guests in oxides and nitrides, a site's thermodynamic level in HSE06 moved by 0.05 eV in VASP at the same structures (root mean square), by 0.2 in a cell four times as large, and by 0.2 with 60% more starts, which moved a mean of six sites by 0.1. Most hardly moved, and a few by 1 eV or more. Those starts moved HSE06's vertical levels by 0.4 eV, and formation energies in both HSE06 and r²SCAN by 0.2, apart from two sites in Si₃N₄. Where we compared them, HSE06's gaps of such cells lay from about 1.5 eV under measured ones (SiO₂ and AlN) to about 1 over (Nb₂O₅), so whether a level near an edge is in a real film's gap isn't settled.", "check_against_measurements": "In HSE06, eleven vertical levels in amorphous oxides were 0.9 eV from measured absorption, photoemission and detrapping energies (root mean square), which misses our bar of 0.6, though an absorption also has the attraction that these leave out. The error in a change was 1.2 eV, against 2.1 for predicting none. HSE06's thermodynamic levels in two silicate glasses failed against redox potentials in melts: under 80% of pairs were in order, and changes were worse than predicting none. A melt compensates each charge and these cells don't, and the errors follow the defect's charge, by about 1 eV for each unit.", "definitions": "A level is the Fermi level at which two relaxed charges are equal in energy, whatever barrier lies between them. A vertical level keeps the atoms of its first charge, and has no attraction between electron and hole. Each method's edges are its own highest filled and lowest empty levels of the same cell with nothing added. They can be tail states, and they and the film's own traps can lie on the miscoordinated atoms that a fast quench leaves. U is the level at which a charge gains an electron less that at which it loses one. It is given only at sites where every carrier is on or beside the defect, so its mean needn't be the difference of the mean levels. A carrier counts as spread if under about half of it lies in a sphere of 15 atoms' volume. So small a cell can't hold a shallow, hydrogen-like state. A state with no unpaired electron is spin-restricted. Each method has its own state of each charge, which is the lowest that it found, except that one with a spread carrier has to be 0.7 eV lower to count, and one with a carrier trapped elsewhere 0.5 eV. Charges that weren't tried can be lower, as the film itself can trap further carriers. A bond is any contact within 0.45 Å of the covalent radii's sum that no third atom bridges at over 80°. Formation energies have the Fermi level at the method's own valence edge, and exchange atoms with F₂ molecules and O₂ molecules. They leave out what the glass itself gained, where undoing the defect shows a gain. An atom's spin or share is that in its Voronoi cell.", "charges_tried": ["+1", "0", "−1"], "site": "2 of 6", "place_angstrom": [3.29, 8.36, 8.47], "bonds_of_the_O_that_was_there_in_r2scan": "La at 2.40, La at 2.42, La at 2.43, La at 2.50 Å", "the_host_cells_atoms_by_number_of_bonds_in_r2scan": {"La": {"6": 3, "7": 6, "8": 11}, "O": {"2": 3, "3": 46, "4": 21}, "Si": {"4": 20}}, "structure_before_relaxing_made_from_the_r2scan_host": {"lattice_angstrom": [[11.827, -0.189, -0.436], [-0.199, 11.083, 0.387], [-0.418, 0.364, 11.994]], "positions_angstrom": {"La1": [1.03, 6.84, 3.81], "La2": [10.43, 5.67, 6.01], "La3": [8.43, 5.66, 9.57], "La4": [3.99, 1.27, 1.88], "La5": [2.91, 9.39, 6.31], "La6": [5.82, 4.3, 0.14], "La7": [7.05, 10.59, 5.03], "La8": [8.84, 6.11, 2.24], "La9": [1.8, 6.75, 9.69], "La10": [2.69, 10.22, 9.88], "La11": [7.77, 9.98, 1.3], "La12": [11.55, 1.12, 1.29], "La13": [2.99, 3.25, 8.86], "La14": [9.23, 2.0, 6.92], "La15": [5.1, 6.84, 8.0], "La16": [2.03, 3.06, 4.61], "La17": [10.99, 10.38, 5.57], "La18": [5.8, 3.87, 4.61], "La19": [10.89, 8.59, 11.68], "La20": [8.29, 9.49, 8.28], "O21": [2.77, 7.09, 5.68], "O22": [8.95, 10.99, 6.29], "O23": [1.11, 5.15, 5.8], "O24": [4.07, 0.0, 7.26], "O25": [2.17, 2.31, 6.85], "O26": [2.13, 4.99, 2.81], "O27": [11.23, 2.18, 9.66], "O28": [1.05, 8.43, 1.99], "O29": [6.11, 4.75, 8.75], "O30": [0.45, 8.97, 9.79], "O31": [10.27, 4.05, 8.0], "O32": [6.45, 2.63, 1.75], "O33": [5.21, 0.39, 9.42], "O34": [1.73, 1.18, 9.04], "O35": [5.89, 10.26, 2.7], "O36": [4.79, 6.58, 1.01], "O37": [1.58, 9.41, 4.34], "O38": [9.56, 0.3, 8.83], "O39": [3.09, 4.09, 12.76], "O40": [-0.1, 6.92, 8.24], "O41": [9.83, 8.36, 1.66], "O42": [7.16, 8.4, 6.33], "O43": [2.78, 8.4, 11.36], "O44": [4.95, 7.71, 3.37], "O45": [5.21, 2.36, 7.78], "O46": [7.23, 3.42, 6.64], "O47": [10.95, 10.37, 3.06], "O48": [11.35, 2.41, 3.29], "O49": [6.78, 0.2, 7.2], "O50": [1.0, 4.36, 9.55], "O51": [6.89, 7.72, 9.32], "O52": [4.47, 0.16, -0.29], "O53": [9.88, 7.75, 9.54], "O54": [4.22, 6.35, 10.51], "O55": [8.41, 6.4, 4.69], "O56": [9.17, 1.73, 11.07], "O57": [7.08, 7.73, 1.85], "O58": [10.85, 7.92, 4.13], "O59": [8.65, 9.45, 3.68], "O60": [6.31, 5.38, 2.65], "O61": [6.08, 6.04, 5.99], "O62": [8.91, 3.49, 2.67], "O63": [4.16, 2.32, 3.9], "O64": [11.52, 1.29, 6.61], "O65": [6.67, 1.3, 11.32], "O66": [7.57, 3.89, 11.29], "O67": [4.69, 9.82, 4.89], "O68": [1.9, 2.44, 2.27], "O69": [10.53, 5.81, 0.51], "O70": [3.0, 5.49, 7.84], "O71": [7.98, 9.22, 11.2], "O72": [10.54, 4.64, 10.42], "O73": [7.57, 2.56, 9.08], "O74": [4.69, 2.82, 10.55], "O75": [8.45, 6.34, 7.27], "O76": [5.42, 8.64, 11.3], "O77": [10.81, 5.09, 3.42], "O78": [3.41, 9.66, 2.52], "O79": [0.43, 6.75, 11.61], "O80": [10.78, 11.03, 11.55], "O81": [7.37, 1.86, 4.06], "O82": [1.22, 10.73, 7.26], "O83": [10.42, 8.93, 7.3], "O84": [7.2, 6.57, 11.58], "O85": [9.87, 3.5, 5.2], "O86": [1.48, 11.13, 2.13], "O87": [0.69, 4.02, 0.8], "O88": [3.65, 4.54, 5.53], "O89": [8.69, 1.0, 1.83], "Si90": [10.1, 8.98, 3.14], "Si91": [1.76, 9.68, 2.75], "Si92": [4.15, 7.63, 11.54], "Si93": [7.51, 6.82, 5.98], "Si94": [6.5, 3.36, 8.05], "Si95": [2.63, 5.58, 6.24], "Si96": [6.91, 8.04, 10.94], "Si97": [-0.56, 5.61, 12.13], "Si98": [1.21, 1.16, 7.49], "Si99": [10.27, 0.93, 10.11], "Si100": [11.28, 3.74, 9.22], "Si101": [10.29, 3.56, 3.65], "Si102": [7.83, 2.18, 2.52], "Si103": [4.75, 9.32, 3.36], "Si104": [7.74, 2.42, 10.74], "Si105": [2.14, 3.92, 1.61], "Si106": [5.8, 6.87, 2.28], "Si107": [11.1, 8.06, 8.48], "Si108": [5.38, 0.68, 7.8], "Si109": [5.1, 1.28, 10.8], "F110": [3.29, 8.36, 8.47]}}, "gap_in_hse06_ev": 5.89, "gap_in_r2scan_ev": 4.62, "levels": [{"charges": "+1/0", "above_valence_edge_in_hse06_ev": 5.42, "below_conduction_edge_in_hse06_ev": 0.47, "above_valence_edge_in_r2scan_ev": 4.44, "notes_on_hse06": ["Here the spin changes on the atoms beside the F, and hardly on the F itself."]}, {"charges": "0/−1", "above_valence_edge_in_hse06_ev": 4.86, "below_conduction_edge_in_hse06_ev": 1.03, "above_valence_edge_in_r2scan_ev": 4.04, "notes_on_hse06": ["Here a carrier lies mainly on the film's atoms beyond the defect's first neighbours at charge −1, in a trap that the film has anyway or that the defect made."]}, {"charges": "+1/−1", "above_valence_edge_in_hse06_ev": 5.14, "below_conduction_edge_in_hse06_ev": 0.75, "above_valence_edge_in_r2scan_ev": 4.24, "notes_on_hse06": ["Here a carrier lies mainly on the film's atoms beyond the defect's first neighbours at charge −1, in a trap that the film has anyway or that the defect made."]}], "vertical_levels": [{"from_charge": "0", "to_charge": "+1", "above_valence_edge_in_hse06_ev": 4.2, "below_conduction_edge_in_hse06_ev": 1.69}], "states_in_hse06": [{"charge": "+1", "unpaired_electrons": 0, "lowest_of_the_charges_tried_at_fermi_levels": "below 5.14 eV", "formation_energy_in_hse06_ev": -4.76, "formation_energy_in_r2scan_ev": -3.95, "correction_included_in_hse06_ev": 0.07, "bonds_of_the_added_F": "La at 2.39, La at 2.44, La at 2.60 Å", "other_minima": [{"uncorrected_energy_over_this_in_hse06_ev": 0.13, "unpaired_electrons": 0}], "unpaired_electrons_tried_in_either_method": [0], "starts": {"HSE06": 2, "r²SCAN": 11}, "largest_force_ev_per_angstrom": 0.042, "relaxed_positions_of_atoms_that_moved_over_0.15_angstrom": {"La4": [4.21, 1.39, 2.01], "La10": [1.74, 10.67, 11.27], "La19": [10.64, 8.42, 11.7], "O24": [4.23, 0.1, 6.78], "O28": [1.06, 8.4, 1.83], "O30": [0.32, 8.99, 9.97], "O33": [4.86, 0.4, 9.34], "O37": [1.67, 9.45, 4.13], "O39": [3.15, 4.03, 12.89], "O43": [2.87, 8.6, 11.25], "O49": [6.78, 0.17, 7.39], "O52": [4.32, 0.35, -0.27], "O54": [4.22, 6.5, 10.44], "O56": [9.11, 1.58, 11.07], "O63": [4.18, 2.45, 3.97], "O64": [11.47, 1.21, 6.73], "O65": [6.56, 1.22, 11.18], "O67": [4.6, 9.91, 4.69], "O71": [8.11, 9.1, 11.24], "O78": [3.44, 9.62, 2.26], "O80": [10.93, 10.99, 11.41], "O82": [1.16, 10.76, 7.07], "O86": [1.5, 11.02, 1.72], "Si91": [1.8, 9.66, 2.54], "Si92": [4.21, 7.77, 11.47], "Si103": [4.72, 9.33, 3.21], "Si109": [4.97, 1.3, 10.69], "F110": [3.4, 8.31, 8.28]}}, {"charge": "0", "unpaired_electrons": 1, "carriers": "on or beside the defect", "formation_energy_in_hse06_ev": 0.67, "formation_energy_in_r2scan_ev": 0.49, "bonds_of_the_added_F": "La at 2.46, La at 2.46, La at 2.48 Å", "atoms_with_most_spin": [{"atom": "La15", "spin": 0.27, "from_the_added_atom_angstrom": 2.5, "bonds": "O at 2.35, O at 2.40, F at 2.46, O at 2.49, O at 2.54, O at 2.75 Å"}, {"atom": "La5", "spin": 0.21, "from_the_added_atom_angstrom": 2.5, "bonds": "O at 2.27, O at 2.36, O at 2.38, O at 2.46, O at 2.48, F at 2.48 Å"}, {"atom": "O42", "spin": 0.1, "from_the_added_atom_angstrom": 4.8, "bonds": "Si at 1.63, La at 2.45, La at 2.46 Å"}], "other_minima": [{"uncorrected_energy_over_this_in_hse06_ev": -0.33, "unpaired_electrons": 1, "carriers": "some trapped elsewhere in the film"}], "unpaired_electrons_tried_in_either_method": [1], "starts": {"HSE06": 2, "r²SCAN": 26}, "largest_force_ev_per_angstrom": 0.024, "relaxed_positions_of_atoms_that_moved_over_0.15_angstrom": {"La4": [4.31, 1.4, 2.08], "La5": [3.04, 9.53, 6.16], "La10": [1.74, 10.67, 11.27], "La18": [5.84, 4.0, 4.69], "La19": [10.62, 8.4, 11.7], "O24": [4.29, 0.25, 6.66], "O28": [0.99, 8.35, 1.79], "O30": [0.28, 8.97, 10.01], "O33": [4.86, 0.48, 9.28], "O34": [1.73, 1.02, 9.05], "O35": [5.87, 10.3, 2.38], "O37": [1.74, 9.32, 4.07], "O42": [7.42, 8.39, 6.25], "O43": [2.84, 8.61, 11.26], "O44": [5.05, 7.86, 3.38], "O49": [6.85, 0.3, 7.38], "O52": [4.3, 0.4, -0.3], "O53": [9.8, 7.61, 9.54], "O54": [4.19, 6.51, 10.51], "O56": [9.09, 1.59, 11.06], "O63": [4.22, 2.56, 3.95], "O64": [11.46, 1.14, 6.76], "O65": [6.54, 1.24, 11.15], "O67": [4.44, 10.28, 4.38], "O68": [1.99, 2.32, 2.35], "O69": [10.55, 5.69, 0.61], "O70": [2.92, 5.61, 7.9], "O71": [8.09, 9.11, 11.22], "O78": [3.41, 9.43, 2.05], "O80": [10.87, 10.96, 11.45], "O81": [7.26, 1.74, 3.97], "O82": [1.23, 10.76, 7.04], "O83": [10.37, 9.01, 7.44], "O86": [1.5, 10.97, 1.73], "O88": [3.65, 4.6, 5.68], "Si91": [1.81, 9.57, 2.48], "Si92": [4.19, 7.79, 11.52], "Si103": [4.69, 9.42, 3.05], "Si109": [4.95, 1.35, 10.66], "F110": [3.13, 8.33, 8.33]}}, {"charge": "−1", "unpaired_electrons": 0, "carriers": "some trapped elsewhere in the film", "lowest_of_the_charges_tried_at_fermi_levels": "above 5.14 eV", "formation_energy_in_hse06_ev": 5.53, "formation_energy_in_r2scan_ev": 4.53, "correction_included_in_hse06_ev": 0.18, "bonds_of_the_added_F": "La at 2.35, La at 2.66, La at 2.67 Å", "shortest_new_or_shortened_unbridged_contacts_between_the_films_cations": ["La5–Si103 at 3.09 Å"], "trapped_pairs": [{"what": "a pair of electrons", "mainly_on": [{"atom": "Si103", "share": 0.49, "from_the_added_atom_angstrom": 4.9, "bonds": "O at 1.66, O at 1.68, O at 1.69, La at 3.09 Å"}, {"atom": "O35", "share": 0.1, "from_the_added_atom_angstrom": 6.2, "bonds": "Si at 1.68, La at 2.35, La at 2.55, La at 2.87 Å"}]}], "other_minima": [{"uncorrected_energy_over_this_in_hse06_ev": 0.28, "unpaired_electrons": 0}, {"uncorrected_energy_over_this_in_hse06_ev": 0.52, "unpaired_electrons": 2}], "unpaired_electrons_tried_in_either_method": [0, 2], "starts": {"HSE06": 5, "r²SCAN": 35}, "largest_force_ev_per_angstrom": 0.027, "relaxed_positions_of_atoms_that_moved_over_0.15_angstrom": {"La4": [4.04, 1.1, 2.28], "La5": [2.89, 9.8, 5.94], "La9": [1.79, 6.92, 9.74], "La10": [1.73, 10.67, 11.32], "La12": [11.7, 1.05, 1.39], "La13": [3.0, 3.37, 8.71], "La16": [2.2, 2.86, 4.64], "La18": [5.86, 4.06, 4.61], "La19": [10.61, 8.46, 11.71], "O24": [4.84, -0.06, 6.48], "O25": [2.21, 2.17, 6.96], "O28": [1.09, 8.37, 1.63], "O30": [0.27, 9.01, 10.0], "O33": [4.84, 0.41, 9.21], "O34": [1.69, 1.1, 9.18], "O35": [5.89, 10.19, 2.86], "O37": [1.63, 9.09, 4.02], "O39": [3.0, 4.31, 12.63], "O43": [2.86, 8.62, 11.23], "O49": [7.06, 0.35, 7.6], "O52": [4.36, 0.28, -0.31], "O54": [4.23, 6.58, 10.37], "O58": [10.84, 7.98, 4.29], "O60": [6.33, 5.37, 2.49], "O63": [4.3, 2.86, 3.68], "O65": [6.54, 1.23, 11.07], "O67": [2.59, 11.7, 4.56], "O70": [2.92, 5.69, 7.91], "O74": [4.58, 2.84, 10.41], "O76": [5.53, 8.75, 11.34], "O78": [3.53, 9.44, 2.29], "O80": [10.92, 11.09, 11.51], "O86": [1.6, 10.93, 1.77], "O88": [3.63, 4.52, 5.78], "Si91": [1.88, 9.5, 2.49], "Si92": [4.21, 7.8, 11.45], "Si98": [1.22, 1.04, 7.62], "Si103": [4.68, 9.2, 3.5], "Si109": [4.93, 1.28, 10.62], "F110": [3.35, 8.46, 8.19]}}]}